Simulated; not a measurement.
{"material": "amorphous Hf₅₉Zr₂₁Y₂₀ oxide", "family": "amorphous high-κ oxides", "design": {"base": "Hf", "second": "Zr", "second_percent": 21, "third": "Y", "third_percent": 20, "fourth": null, "fourth_percent": 0, "nitrogen": 0}, "nominal_atomic_percent": {"Hf": 20.34, "O": 65.52, "Y": 6.9, "Zr": 7.24}, "method": "One cell of this glass, which learned potentials quenched from the melt and DFT then relaxed. One cell's values scatter about the glass's. Springs kept the hot anions from pairing. So fast a quench leaves more disorder than a real glass has, and the composition may really crystallise or unmix. VASP then calculated the cells in r²SCAN+rVV10 at one k-point, without spin. A cell counts as relaxed if no force is over 0.15 eV/Å. A learned potential proposes how the ions follow a strain or a field, and directions in which it slides are pinned. That can leave one cell's modulus a fifth too high. The moduli are Voigt's averages, an upper bound. Neighbours are counted within 1.32 times the cation's usual distance to its three nearest anions, and their means are over the cations. The mean bond length averages each kind of bond's median. The formation energy is from the elements' crystals and molecules, whose runs had their own cutoff and k-meshes, with no correction. The electrons' responses are plain r²SCAN's. The spectrum is of independent electrons on a finer mesh, with the empty bands raised by HSE06's shift. Tauc's line is fitted where α is 30,000 to 200,000 per cm, and no gap is given where it ends well below the cells' lowest transitions. The index is at 633 nm, from ε∞ in a finite field, with that spectrum's dispersion.", "check_against_measurements": {"summary": "Against measurements on dense films and bulk glasses of oxides and oxynitrides, this method's mean error, and its root-mean-square error in a change, were: density 1% low and 5% (45 cases); Young's modulus 18% low and 21% (29 cases); index 1% high and 3% (34 cases); dielectric constant κ 3% low and 37% (76 cases); Tauc gap 13% low and 23% (31 cases, and 1 with no value). Over amorphous materials of all sorts, they were 1% high and 2% for 50 bond lengths, and 1% high and 13% for 53 coordination numbers. No formation energy or thermal conductivity was compared.", "properties": {"density": {"bar": "met", "least_change_taken_as_resolved": "12%"}, "Young's modulus": {"bar": "missed, with an error in a change of 21% (23% among films), against a bar of 11% and 64% for predicting no change", "least_change_taken_as_resolved": "26%"}, "refractive index": {"bar": "missed, with an error in a change of 4.1% among films, against a bar of 3.5% and 19% for predicting no change", "least_change_taken_as_resolved": "7%"}, "dielectric constant κ": {"bar": "missed, with an error in a change of 37% (45% among films), against a bar of 15% and 90% for predicting no change", "least_change_taken_as_resolved": "57%"}, "Tauc gap": {"bar": "missed, with an error in a change of 23%, against a bar of 9% and 39% for predicting no change", "least_change_taken_as_resolved": "26%"}, "mean bond length": {"bar": "missed, with an error in a change of 2.7% among films, against a bar of 2% and 22% for predicting no change", "least_change_taken_as_resolved": "4%"}, "mean coordination number": {"bar": "missed, with an error in a change of 13% (15% among films), against a bar of 10% and 69% for predicting no change", "least_change_taken_as_resolved": "17%"}}}, "atoms_in_the_cell": {"Hf": 20, "O": 63, "Y": 6, "Zr": 7}, "density_g_per_cm3": 8.135, "youngs_modulus_gpa": 145.719, "mean_coordination": 6.818, "mean_bond_length_angstrom": 2.173, "formation_energy_ev_per_atom": -3.761, "static_dielectric_constant": 20.667, "refractive_index": 2.125, "tauc_gap_ev": 5.285, "bulk_modulus_gpa": 125.029, "shear_modulus_gpa": 55.799, "electronic_dielectric_constant": 4.382, "hse06_gap_between_levels_at_gamma_ev": 5.054, "failures": [], "structure_from_the_learned_potential": {"cubic_cell_side_angstrom": 10.567, "positions_angstrom": {"Hf": [[2.601, 0.045, 3.091], [0.262, 8.554, 3.475], [0.116, 2.831, 3.482], [5.712, 6.346, 7.62], [0.541, 0.377, 5.784], [5.356, 0.806, 4.656], [8.29, 0.714, 3.969], [2.478, 2.197, 0.26], [0.27, 3.428, 8.344], [6.48, 5.83, 4.275], [9.776, 6.561, 6.615], [0.85, 5.031, 0.757], [7.439, 8.102, 1.894], [3.802, 7.256, 2.528], [6.919, 9.064, 6.286], [2.61, 5.914, 8.41], [4.202, 0.742, 7.812], [3.763, 3.579, 2.937], [9.58, 0.401, 0.886], [1.221, 0.139, 8.727]], "O": [[7.797, 10.451, 7.776], [9.95, 4.646, 9.905], [0.649, 1.709, 7.418], [0.515, 1.539, 10.268], [9.736, 9.948, 4.565], [7.571, 5.486, 7.87], [8.964, 7.798, 3.214], [2.465, 10.416, 6.984], [5.643, 4.304, 3.086], [8.271, 9.959, 2.024], [1.611, 9.448, 4.75], [9.631, 6.996, 8.593], [0.226, 6.923, 4.817], [5.963, 7.323, 5.769], [2.099, 4.21, 7.28], [8.327, 5.884, 5.191], [2.837, 1.632, 8.943], [0.481, 10.063, 2.015], [0.462, 6.726, 1.978], [4.145, 9.753, 4.064], [10.512, 9.756, 7.458], [3.113, 0.474, 1.16], [3.013, 6.94, 4.361], [5.106, 10.003, 6.491], [4.453, 4.833, 8.649], [3.804, 7.411, 0.474], [9.742, 1.845, 5.116], [3.828, 5.85, 6.53], [3.296, 4.017, 4.792], [10.114, 4.572, 6.868], [1.477, 6.5, 9.975], [6.028, 6.597, 9.818], [1.918, 4.002, 9.853], [10.296, 9.629, 9.991], [8.663, 3.773, 3.953], [5.344, 0.063, 9.403], [2.344, 8.616, 2.429], [8.762, 2.707, 8.161], [5.809, 9.136, 1.052], [9.34, 1.743, 2.381], [3.34, 5.357, 1.93], [6.882, 9.847, 4.43], [3.99, 7.573, 8.197], [1.468, 1.408, 4.118], [4.174, 1.825, 6.01], [6.628, 1.483, 2.873], [4.08, 1.591, 3.249], [7.677, 5.824, 2.478], [0.68, 4.574, 4.182], [5.735, 7.299, 3.032], [8.693, 8.242, 6.572], [4.364, 2.882, 0.835], [1.396, 6.8, 7.007], [8.264, 7.699, 0.107], [5.556, 2.381, 8.031], [6.589, 8.256, 8.211], [2.633, 9.488, 9.49], [7.734, 1.258, 0.086], [7.09, 1.646, 5.452], [9.916, 4.275, 1.909], [1.757, 3.19, 1.961], [7.065, 4.302, 0.111], [5.993, 4.563, 5.954]], "Y": [[7.659, 3.441, 2.027], [1.531, 8.404, 0.408], [4.961, 4.995, 0.218], [8.162, 3.571, 6.114], [3.353, 8.566, 5.948], [5.486, 0.737, 1.12]], "Zr": [[4.987, 8.534, 9.774], [8.931, 8.849, 8.609], [4.256, 3.743, 6.721], [1.979, 5.559, 5.388], [9.559, 5.76, 3.385], [7.277, 1.552, 8.722], [8.159, 5.786, 9.749]]}}, "structure_relaxed_by_dft": {"cubic_cell_side_angstrom": 10.548, "positions_angstrom": {"Hf": [[2.577, 0.044, 3.085], [0.259, 8.526, 3.473], [0.11, 2.828, 3.484], [5.71, 6.327, 7.608], [0.538, 0.381, 5.769], [5.341, 0.793, 4.64], [8.279, 0.706, 3.957], [2.472, 2.2, 0.249], [0.272, 3.419, 8.35], [6.463, 5.808, 4.265], [9.739, 6.54, 6.613], [0.886, 5.044, 0.789], [7.421, 8.084, 1.908], [3.777, 7.232, 2.525], [6.906, 9.05, 6.272], [2.609, 5.912, 8.417], [4.192, 0.734, 7.793], [3.723, 3.566, 2.928], [9.565, 0.408, 0.883], [1.221, 0.147, 8.7]], "O": [[7.781, 10.444, 7.779], [9.955, 4.65, 9.887], [0.641, 1.708, 7.4], [0.508, 1.559, 10.236], [9.72, 9.935, 4.555], [7.589, 5.491, 7.831], [8.936, 7.785, 3.226], [2.453, 10.408, 6.956], [5.6, 4.315, 3.045], [8.266, 9.94, 2.016], [1.61, 9.426, 4.738], [9.619, 6.992, 8.586], [0.221, 6.911, 4.823], [5.962, 7.303, 5.751], [2.103, 4.205, 7.282], [8.308, 5.865, 5.178], [2.83, 1.646, 8.914], [0.495, 10.065, 2.025], [0.457, 6.731, 1.991], [4.133, 9.721, 4.047], [10.494, 9.735, 7.441], [3.082, 0.465, 1.146], [3.008, 6.9, 4.351], [5.088, 9.974, 6.478], [4.463, 4.828, 8.639], [3.817, 7.39, 0.473], [9.715, 1.854, 5.111], [3.819, 5.844, 6.525], [3.284, 4.0, 4.789], [10.119, 4.556, 6.845], [1.48, 6.51, 9.979], [6.038, 6.576, 9.792], [1.94, 4.016, 9.85], [10.3, 9.624, 9.977], [8.629, 3.76, 3.931], [5.352, 0.086, 9.39], [2.338, 8.593, 2.431], [8.753, 2.708, 8.163], [5.81, 9.128, 1.044], [9.336, 1.739, 2.376], [3.249, 5.338, 1.907], [6.867, 9.817, 4.41], [3.988, 7.55, 8.189], [1.466, 1.413, 4.124], [4.167, 1.81, 5.992], [6.611, 1.485, 2.874], [4.066, 1.583, 3.229], [7.658, 5.813, 2.456], [0.679, 4.573, 4.166], [5.714, 7.269, 3.011], [8.678, 8.232, 6.563], [4.352, 2.876, 0.837], [1.388, 6.788, 7.017], [8.261, 7.678, 0.129], [5.536, 2.383, 8.003], [6.571, 8.247, 8.197], [2.67, 9.497, 9.45], [7.732, 1.276, 0.111], [7.078, 1.616, 5.452], [9.91, 4.267, 1.896], [1.746, 3.159, 1.967], [7.051, 4.272, 0.08], [5.977, 4.55, 5.929]], "Y": [[7.649, 3.416, 1.996], [1.552, 8.422, 0.4], [4.963, 4.988, 0.236], [8.154, 3.55, 6.102], [3.343, 8.533, 5.937], [5.456, 0.744, 1.128]], "Zr": [[5.002, 8.525, 9.751], [8.923, 8.846, 8.594], [4.243, 3.73, 6.719], [1.958, 5.534, 5.405], [9.536, 5.748, 3.374], [7.253, 1.563, 8.726], [8.162, 5.776, 9.734]]}}, "run_times": ["melt and quench on the learned potential PET-MAD-S 1.6 (with VASP's single points, to correct its pressure), 6 runs (96 to 104 atoms): 6,639 to 10,808 s each on 4 vCPUs (AMD EPYC).", "r²SCAN+rVV10 relaxation in VASP, 6 runs (96 to 104 atoms): 449 to 861 s each on 16 vCPUs (AMD EPYC).", "r²SCAN response to a field in VASP, 4 runs (96 to 104 atoms): 1,486 to 2,405 s each on 16 vCPUs (AMD EPYC).", "r²SCAN+rVV10 force constants in VASP, 4 runs (96 to 104 atoms): 813 to 1,721 s each on 16 vCPUs (AMD EPYC).", "r²SCAN+rVV10 elastic constants in VASP, 6 runs (96 to 104 atoms): 958 to 1,229 s each on 16 vCPUs (AMD EPYC).", "HSE06 levels in VASP, 4 runs (96 to 104 atoms): 219 to 422 s each on 16 vCPUs (AMD EPYC, Intel Xeon).", "r²SCAN optical spectrum in VASP, 4 runs (96 to 104 atoms): 571 to 1,745 s each on 16 vCPUs (AMD EPYC, Intel Xeon)."]}